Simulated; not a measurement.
{"formula": "CaGa2Te4", "space_group": "I422", "property": "band gap under pressure", "method": {"name": "r²SCAN+rVV10, from cells of slightly less and more volume with the shape and atoms relaxed, at 0 K", "program": "dft", "known_error": "In our tests of r²SCAN on nine mostly stiff crystals without moments, the gap's dE/d ln V was on average 1.0 eV from the measured one and its dE/dP 7 meV per GPa, though a soft crystal's error per GPa can be many times that."}, "notes": ["The slopes leave out spin–orbit coupling, which can change them.", "The remaining notes are on the crystal's structure and ground state.", "With spin–orbit coupling a gap in r²SCAN+rVV10 is usually too narrow, so it needn't be nearer the real one than the gap without."], "caution": "The crystal's structure or ground state is in some doubt; see the notes after the results.", "values": {"gap_slope_with_pressure_meV_per_GPa": -90.5, "gap_slope_with_log_volume_eV": 2.8, "least_direct_gap_slope_with_log_volume_eV": 1.27, "hydrostatic_bulk_modulus_GPa": 30.9}, "structure": {"cell": {"a": 8.061, "c": 6.657}, "sites": [["Ca", "2a", 0, 0, 0], ["Ga", "4c", 0, 0.5, 0], ["Te", "8j", 0.179, 0.679, 0.25]], "relaxed_in": "r²SCAN+rVV10", "starting_structure": "a calculated one from the Alexandria database"}, "ground_state": {"method": "r²SCAN+rVV10", "program": "dft", "energy_above_hull_meV_per_atom": 40, "band_gap_eV": 0.41, "band_gap_with_spin_orbit_eV": 0.25, "magnetic_order": "none"}, "notes_on_the_results": {"notes": ["With 2% less and more volume (steps of 0.02 in ln V), and the shape and atoms relaxed, the pressure changes by +0.65 and −0.59 GPa, which is a bulk modulus of 30.9 GPa. Each 1% of volume changes a by 0.40% and c by 0.20%.", "The r²SCAN+rVV10 gap changes by −55 meV when squeezed and by +57 meV when stretched, so dE/d ln V is 2.80 eV and dE/dP is −90.5 meV per GPa.", "The least direct gap changes by −25 meV when squeezed and by +26 meV when stretched, so its dE/d ln V is 1.27 eV and its dE/dP is −41.1 meV per GPa.", "The remaining notes are on the crystal's structure and ground state.", "Another structure of this formula, one built by analogy with a form of SrGa₂Te₄, in space group Cccm, lies 18 meV per atom below the crystal.", "In r²SCAN+rVV10, a gap as narrow as this crystal's is often half the real one, or less."]}, "run_times": {"this_property": ["r²SCAN+rVV10 relaxation in a fixed cell, 5 runs (7 atoms, 192 k-points): from 4 s (1 step) to 14 s (3 steps) on 16 vCPUs (AMD EPYC), summing to 43 s.", "r²SCAN+rVV10 single point with band energies, 3 runs (7 atoms, 5×5×5 k-mesh, bands at 38 k-points): 10 s each on 4 vCPUs (AMD EPYC), summing to 30 s.", "Together these used 13 vCPU-minutes."]}}